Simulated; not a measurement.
{"formula": "VGe2", "space_group": "Fddd", "property": "electric field gradients and quadrupole couplings", "method": {"name": "r²SCAN", "program": "dft", "known_error": "In our tests on 74 crystals, none a known magnet or with a U, 83 quadrupole couplings lay typically 10% from the measured ones, but small ones can be far off, and in four salts with nearly degenerate d orbitals Fe's Mössbauer splittings were mostly 1.6 to 3 times too large."}, "notes": ["The gradients are for atoms at rest. Vzz is the tensor's principal value of largest size. A coupling is the size of eQVzz/h, for the isotope's tabulated quadrupole moment Q (Stone, IAEA, INDC(NDS)-0833, 2021). A site's number counts its element's sites in the structure's order.", "The gradients are those of the magnetic state, whose order, uneven filling of the orbitals or slight distortion can give a site a gradient or an asymmetry that the structure's symmetry forbids. Where it makes a site's atoms differ, the largest is given. An NQR line leaves out the hyperfine field of that order, which would split it."], "caution": "Some of these results are doubtful; see the notes after them.", "values": {"sites": {"V": {"Vzz_1e21_V_per_m2": -4.69, "asymmetry": 0.3, "Vzz_axis": "towards a neighbouring V", "isotope": "51V", "quadrupole_coupling_size_MHz": 5.9, "highest_NQR_line_MHz": 1.25}, "Ge1": {"Vzz_1e21_V_per_m2": -19.5, "asymmetry": 0.53, "isotope": "73Ge", "quadrupole_coupling_size_MHz": 92.3, "highest_NQR_line_MHz": 15.0}, "Ge2": {"Vzz_1e21_V_per_m2": -16.4, "asymmetry": 0.48, "isotope": "73Ge", "quadrupole_coupling_size_MHz": 77.9, "highest_NQR_line_MHz": 12.7}}}, "structure": {"origin_choice": 2, "cell": {"a": 5.055, "b": 8.804, "c": 16.947}, "sites": [["V", "16g", 0.125, 0.125, 0.2525], ["Ge", "16f", 0.125, 0.2934, 0.125], ["Ge", "16g", 0.125, 0.125, 0.5422]], "relaxed_in": "r²SCAN", "starting_structure": "a calculated one from the Alexandria database"}, "ground_state": {"method": "r²SCAN", "program": "dft", "energy_above_hull_meV_per_atom": 132, "magnetic_order": "ferromagnetic", "kind_of_order_is_decided_in_this_method": false}, "notes_on_the_results": {"notes": ["By Löwdin's projections, V's d orbitals hold 4.08 electrons, and dxy + dx²−y² − (dxz + dyz)/2 − dz² is −0.10, with z along the axis of Vzz. These counts move charge from anions to cations, so they compare only between sites with like neighbours, and to about 0.03 electron. A positive imbalance makes Vzz more positive, but uneven p orbitals, which aren't counted, often outweigh it.", "At Ge1 and Ge2, a coarser mesh of k-points may change the gradient by up to a quarter, or by 0.04 × 10²¹ V/m² where it is small.", "The remaining notes are on the crystal's structure and ground state.", "Another structure of this formula, one from the Materials Project in space group P6_222, lies 37 meV per atom below the crystal.", "The magnetic order is undecided, since the lowest states are too close to rank with confidence. DFT often gives a metal weak moments that the real one lacks, so this one's may not be real."]}, "run_times": {"this_property": ["r²SCAN single point with electric field gradients, 2 runs (12 atoms, spin-polarised): 41 s (480 k-points) and 98 s (1,296 k-points) on 16 vCPUs (AMD EPYC).", "r²SCAN single point (12 atoms, 480 k-points, spin-polarised): 35 s on 16 vCPUs (AMD EPYC).", "Together these used 46 vCPU-minutes."]}}